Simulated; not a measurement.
{"formula": "Sr5In2Sn", "space_group": "I4/mcm", "property": "magnetic ground state among collinear orders", "method": {"name": "r²SCAN", "program": "dft", "known_error": "On metals with no moment on V to Ni or in an f shell in our tests, it told rightly whether a magnet has a net moment or is an antiferromagnet in 4 of 7, gave moments to 7 of 18 that have no magnetic order, and made weak magnets' moments several times too large. Its competing phases and elements may have used any of our builds. Put on one zero, their energies agreed within 0.13 meV per atom in nine of ten, but about one magnetic run in fifty ended in another state."}, "notes": ["The moments are spins alone, and a site's is that within a sphere whose radius is about 0.4 of its atom's shortest bond.", "A label such as Sr2 counts that element's sites, in the structure's order.", "The values with spin–orbit coupling rest on a further run, with no atom moved and the spins started along c. All the others leave it out.", "The polarisation is averaged over about 0.1 eV."], "caution": "Some of these results are doubtful; see the notes after them.", "values": {"magnetic_order": "ferromagnetic", "kind_of_order_is_decided_in_this_method": false, "net_moment_μB_per_formula_unit": 1.27, "magnetisation_T": 0.048, "site_moments_μB": {"Sr2": 0.06, "In": 0.05}, "spin_polarisation_at_fermi_level_percent": 47, "with_spin_orbit": {"net_spin_moment_μB_per_formula_unit": 1.22}, "without_it_on_the_same_k_points": {"net_spin_moment_μB_per_formula_unit": 1.21}, "list_of_orders": [{"order": "parallel spins", "energy_meV_per_magnetic_atom": 0}, {"order": "no moments", "energy_meV_per_magnetic_atom": 7.9}]}, "structure": {"cell": {"a": 8.726, "c": 16.307}, "sites": [["Sr", "4c", 0, 0, 0], ["Sr", "16l", 0.1785, 0.6785, 0.1442], ["In", "8h", 0.386, 0.886, 0], ["Sn", "4a", 0, 0, 0.25]], "relaxed_in": "r²SCAN", "starting_structure": "a calculated one from the Alexandria database"}, "ground_state": {"method": "r²SCAN", "program": "dft", "energy_above_hull_meV_per_atom": 37}, "notes_on_the_results": {"notes": ["By their coarse meshes of k-points, the list's energies can be several meV off.", "The magnetic order is undecided, since a rougher run with opposed spins, which are slight within the atomic spheres, ended near or below parallel spins and wasn't followed up. The values are for the lowest of the other states. DFT often gives a metal weak moments that the real one lacks, so this one's may not be real.", "No state is clearly lower than this one, of those found from seven collinear starts. The list's distances and energies, per magnetic atom, are from rougher runs with fewer k-points, on the structure relaxed from parallel spins. With the two compared states relaxed and with the full k-points, the best other state lies 6.8 meV per magnetic atom higher. Most of the moment lies outside the spheres of the atoms that count as magnetic, so these energies aren't couplings between those atoms' spins. One rougher run, whose opposed spins are slight within the atomic spheres, ended 1.1 meV per magnetic atom below parallel spins, and isn't counted among the other states. So parallel spins may lead by less or not at all. The atoms that count as magnetic here are 4/5 of the Sr and all of the In."]}}